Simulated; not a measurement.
{"formula": "Cu3Al2(SeO3)6", "space_group": "P2_1/c", "property": "refractive index and optical absorption", "method": {"name": "r²SCAN by independent particles, moved to HSE06's gap, without excitons, local fields, phonons or spin–orbit coupling", "program": "dft", "known_error": "We have no test on magnets, and in our tests on 54 other crystals with direct gaps over 1.2 eV, it missed the refractive index measured below the gap by 3% on average."}, "notes": ["The onsets share the error of HSE06's gap. In our tests on nine magnetic oxides of copper, HSE06's gap was always wider than the measured one, by 1.4 eV on average.", "Coordinates of k are in the reciprocal axes of the conventional cell.", "The remaining notes are on the crystal's structure and ground state.", "r²SCAN can choose the wrong magnetic order, or give one to a crystal that really has none."], "caution": "Some of these results are doubtful; see the notes after them.", "structure": {"cell": {"a": 12.123, "b": 8.118, "c": 7.57, "beta": 95.97}, "sites": [["Cu", "2a", 0, 0, 0], ["Cu", "4e", 0.1225, 0.1218, 0.3695], ["Al", "4e", 0.3256, 0.5054, 0.1357], ["Se", "4e", 0.1081, 0.6883, 0.1893], ["Se", "4e", 0.2901, 0.0985, 0.0512], ["Se", "4e", 0.4567, 0.7015, 0.8703], ["O", "4e", 0.0003, 0.2353, 0.9593], ["O", "4e", 0.0172, 0.5334, 0.2443], ["O", "4e", 0.1797, 0.0318, 0.1514], ["O", "4e", 0.1817, 0.594, 0.0409], ["O", "4e", 0.2502, 0.0242, 0.8455], ["O", "4e", 0.2533, 0.1943, 0.5181], ["O", "4e", 0.3689, 0.7226, 0.1999], ["O", "4e", 0.3835, 0.5317, 0.9192], ["O", "4e", 0.4454, 0.1103, 0.7464]], "relaxed_in": "r²SCAN", "starting_structure": "a guess, made by putting other elements into another crystal's structure, and relaxing or resizing it with learned potentials"}, "values": {"refractive_index_at_long_wavelengths": 1.9, "electronic_permittivity": 3.61, "refractive_index_at_589_nm": 1.95, "refractive_index_at_589_nm_by_polarisation": {"at 36° from c": 1.93, "along b": 1.95, "at 30° from a": 1.98}, "birefringence_at_long_wavelengths": 0.056, "birefringence_at_589_nm": 0.047, "abbe_number": 20, "onset_of_direct_absorption_at_1_per_μm_eV": 3.18, "onset_above_band_gap_eV": 0.02, "onset_of_direct_absorption_at_10_per_μm_eV": 3.24, "direct_absorption_at_589_nm_per_μm": 0, "efficiency_of_an_ideal_solar_cell_0.5_μm_thick_by_direct_absorption_percent": 2.5}, "ground_state": {"method": "r²SCAN", "program": "dft", "energy_above_hull_meV_per_atom": 0, "magnetic_order": "antiferromagnetic"}, "notes_on_the_results": {"notes": ["Every transition is moved up by 2.04 eV, which makes the least direct gap 3.18 eV, as in HSE06. The band gap in HSE06 is 3.16 eV, and without phonons nothing is absorbed between the two.", "The transition across r²SCAN's least direct gap, at the zone-boundary point k = (0, 0.5, 0.5), is weak: its Kane energy 2|p|²/m is 0.02 eV, as a mean over polarisations. No transition at that point up to 3.0 eV higher has a mean Kane energy of 1 eV. But absorption is strong just above that gap, so the transition across the least direct gap doesn't describe the edge.", "Some polarisation reaches 1 per μm at 3.18 eV, and at 3.45 eV all of them do, a spread of 0.27 eV. The first polarisation lies at 38° from c and the last at 28° from c, 66° apart. In between, the strongest absorption falls back to 0.05 per μm, at 3.36 eV.", "Up to 10 eV, the mean ε₂, smoothed by 0.1 eV, has peaks of 1.1 at 4.0 eV and 3.9 at 8.9 eV.", "Sunlight (AM1.5G) offers 1.2 mA/cm² above the band gap of 3.16 eV, of which a film 500 nm thick on a mirror, with no reflection at its front, absorbs 0.9. With only the radiative loss of a perfect absorber with that gap, a film's efficiency would be 2.5%. That is as uncertain as the absorption near the edge.", "The shift exceeds the gap that it corrects, so the strength of the absorption near the edge is uncertain. Where that absorption is strong, the index is uncertain too, even at long wavelengths. In a magnet one shift for all transitions is crude, and those within an ion's own shell, which colour many such crystals, are missing.", "The remaining notes are on the crystal's structure and ground state.", "Without a U, the gap in r²SCAN of a compound with moments on an open d shell can be several times too narrow."]}, "run_times": {"this_property": ["HSE06 single point with band energies (58 atoms, 8 k-points, bands at 4 k-points, spin-polarised): 1.8 min on 32 vCPUs (AMD EPYC).", "r²SCAN single point with independent-particle optics (58 atoms, 60 k-points, 430 bands, k·p interpolation between the k-points, spin-polarised): 7.8 min on 16 vCPUs (Intel Xeon).", "r²SCAN single point with independent-particle optics (58 atoms, 60 k-points, 1 k-point for the optics, 73 empty bands, spin-polarised): 5.5 min on 16 vCPUs (AMD EPYC).", "Together these used 4.5 vCPU-hours."]}}